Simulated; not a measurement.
{"formula": "Li5TiCl8", "space_group": "Cmmm", "property": "effective masses", "method": {"name": "r²SCAN+U without spin–orbit coupling or phonons, as the bare bands' conductivity masses, averaged over each edge's carriers at 300 K", "program": "The DFT code and BoltzTraP2 26.3.1"}, "notes": ["A carrier's mass is the harmonic mean over directions.", "The distance to the next band is the least at one k-point, among the states within 0.1 eV of the edge.", "The moments are held in their order, which a real crystal may have lost at 300 K. Another order, even of nearly the same energy, can halve or double a heavy mass.", "Values are capped at 50 mₑ. A heavier mass is only rough, and the interpolation's noise can make it far too light.", "These masses can depend strongly on the U, and with the same U two codes differed by a quarter in one of our tests. Real carriers in such a crystal may hop as small polarons, which are left out.", "The remaining notes are on the crystal's structure and ground state.", "In our tests on five chlorides and bromides, the gap in r²SCAN with a U was up to 1.5 eV too narrow.", "r²SCAN+U can choose the wrong magnetic order, or give one to a crystal that really has none.", "A U can give moments to a compound with one d electron that really has none, as it does the metal SrVO₃, and VO₂, whose ions really pair."], "caution": "Some of these results are doubtful; see the notes after them.", "values": {"electron_mass_mₑ": 31, "electron_masses_by_direction_mₑ": {"along a": 12, "along c": "over 50", "along b": "over 50"}, "electron_density_of_states_mass_mₑ": 14, "effective_density_of_conduction_states_at_300_K_per_cm3": 1.3e+21, "distance_to_the_next_conduction_band_of_its_spin_eV": 0.0, "hole_mass_mₑ": "over 50", "hole_masses_by_direction_mₑ": {"along c": "over 50", "along b": "over 50", "along a": "over 50"}, "hole_density_of_states_mass_mₑ": 19, "effective_density_of_valence_states_at_300_K_per_cm3": 2.1e+21, "distance_to_the_next_valence_band_of_its_spin_eV": 1.57}, "structure": {"cell": {"a": 7.241, "b": 10.342, "c": 7.253}, "sites": [["Li", "2a", 0, 0, 0], ["Li", "8m", 0.25, 0.25, 0.2327], ["Ti", "2d", 0, 0, 0.5], ["Cl", "4i", 0, 0.2427, 0], ["Cl", "4j", 0, 0.2381, 0.5], ["Cl", "8o", 0.2372, 0, 0.2633]], "relaxed_in": "r²SCAN+U (U = 1.4 eV on Ti)", "starting_structure": "a calculated one, made by putting other elements into a structure from the Materials Project or the Crystallography Open Database and relaxing it with the learned potential PET-OMat"}, "ground_state": {"method": "r²SCAN+U", "program": "dft", "energy_above_hull_meV_per_atom": 0, "magnetic_order": "antiferromagnetic", "kind_of_order_is_decided_in_this_method": false}, "notes_on_the_results": {"notes": ["Electrons: 11.9 mₑ along a, 120 along c and 300 along b, with a harmonic mean of 31.3. Their density-of-states mass, with all bands and valleys, is 13.7 mₑ. At the edge's own wavevector, the next band of its spin lies 0.07 eV higher. Among the states within 0.1 eV of the edge, that vertical distance falls to zero.", "Holes: 84 mₑ along c, 150 along b and 330 along a, with a harmonic mean of 140. Their density-of-states mass, with all bands and valleys, is 19.4 mₑ. At the edge's own wavevector, the next band of its spin lies 1.64 eV lower. Among the states within 0.1 eV of the edge, that vertical distance falls to about 1.57 eV.", "The magnetic cell is twice as large as the crystal's primitive cell. That folds the bands, so the next band can be the same one, brought from another wavevector.", "The interpolation failed our checks on a uniform k-mesh of 96 points, so these masses are from one of 256, with any finer points near the band edges.", "The remaining notes are on the crystal's structure and ground state.", "The magnetic order is undecided, since the lowest states are too close to rank with confidence.", "The gap depends on the order: in r²SCAN+U and on the same k-points, another state, with a net moment of 1.0 μB per formula unit, has a gap that is 0.18 eV narrower."], "on_the_method": {"known_error": "We have no test on magnets or on bands as narrow as its electrons' and holes', whose masses depend strongly on the functional and the U, and whose real carriers often hop as small polarons."}}, "run_times": {"this_property": ["r²SCAN+U single point with band energies, 8 runs (28 atoms, 72 k-points, spin-polarised): from 19 s (bands at 24 k-points) to 2.0 min (bands at 320 k-points) on 16 vCPUs, summing to 9.0 min.", "BoltzTraP2, band interpolation and Boltzmann transport, 2 runs (28 atoms, 6 bands): 2 s (46 irreducible k-points) and 3 s (223 irreducible k-points) on 4 vCPUs (AMD EPYC).", "Together these used 2.4 vCPU-hours."]}}